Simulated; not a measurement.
{"formula": "ErFe6Ge6", "space_group": "P6/mmm", "property": "Bader charges", "method": {"name": "r²SCAN, with Bader's analysis of the density", "program": "our DFT code", "known_error": "In our tests on ten compounds of lanthanides with 4f in the core, our DFT code's charge on the lanthanide was 0.03 to 0.08 e higher than VASP's, and no other element's differed by more."}, "notes": ["Sites are numbered by element in the order of the structure's list, and are given only where an element's atoms differ by 0.05 e or more.", "A Bader charge is not an oxidation state: in a salt it's usually smaller, and in an alloy it also counts how the atoms share the space.", "Our own script averages the atoms' charges, and gives any maximum of the density on a bond between two like atoms of a non-metal or metalloid to those atoms.", "Electrons between the atoms, as in an electride, count as an atom's unless the density has a maximum there.", "The remaining notes are on the crystal's structure and ground state.", "Er is calculated as trivalent, with its 4f electrons held in the core, so their moment and levels are left out. Its PAW file is pslibrary's, regenerated with an added f projector that was set by agreement with VASP.", "r²SCAN can give a metal moments that are too large, or that the real one lacks, and can choose the wrong order."], "structure": {"cell": {"a": 5.111, "c": 8.145}, "sites": [["Er", "1a", 0, 0, 0], ["Fe", "6i", 0.5, 0, 0.25], ["Ge", "2c", "1/3", "2/3", 0], ["Ge", "2d", "1/3", "2/3", 0.5], ["Ge", "2e", 0, 0, 0.3454]], "relaxed_in": "r²SCAN", "starting_structure": "a calculated one from the Materials Project"}, "values": {"mean_charges_e": {"Er": 1.51, "Fe": 0.15, "Ge": -0.4}, "charges_of_unlike_sites_e": {"Ge1": -0.66, "Ge2": -0.18, "Ge3": -0.36}, "mean_basin_volumes_Å3": {"Er": 14.3, "Fe": 11.7, "Ge": 16.6}}, "ground_state": {"method": "r²SCAN", "program": "our DFT code", "energy_above_hull_meV_per_atom": 0, "magnetic_order_without_4f_moments": "antiferromagnetic"}, "run_times": {"this_property": ["Our DFT code, r²SCAN single point with Bader charges (13 atoms, 600 k-points, spin-polarised): 47 s on 16 vCPUs (AMD EPYC)."]}}